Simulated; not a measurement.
{"formula": "La2CoGaSn", "space_group": "P4/mmm", "property": "relaxed structure and formation energy", "method": {"name": "r²SCAN", "program": "dft", "known_error": "On alloys and other crystals with few anions or none in our tests, it missed measured formation enthalpies by 0.05 eV per atom and volumes by 1.5% on average. Its competing phases and elements may have used any of our builds. Put on one zero, their energies agreed within 0.13 meV per atom in nine of ten, but about one magnetic run in fifty ended in another state."}, "notes": ["A learned potential took the relaxation's first steps, and DFT finished it. No distortion of lower symmetry was looked for, except any that an order of spins or orbitals brings, so the crystal may be unstable against one.", "The values with spin–orbit coupling rest on a further run, with no atom moved. All the others leave it out.", "The hull is built from a list of measured and predicted phases of these elements, in the same method. Most of those were relaxed by a learned potential and then loosely by DFT, which in a few left the potential's cell as it was.", "In our tests the cohesive energies of 22 transition metals missed by 0.4 eV per atom on average, and a compound carries its elements' errors in proportion.", "The states at the Fermi level are averaged over about 0.1 eV.", "Our list of phases has no other structure of this formula, so none was compared.", "r²SCAN puts the magnetic metals Cr, Fe and Co too low in energy beside many of their compounds, so one that has been made can seem unstable, most of all where that element is among its competing phases. In our tests, the formation energies of CoSb, Co₂P, Zr₂Co, HfCo₂, FeGe, FeSi and Cr₃Si lay about 0.1 to 0.2 eV per atom above measured ones, but those of Pt's alloys with Cr or Fe (CrPt₃, FePt, FePt₃ and Fe₃Pt) lay about as far below. r²SCAN puts grey tin, the reference for Sn, about 0.1 eV per atom too far below white tin, the metal (against the real difference in Mehl et al., arXiv:2010.07168). So a metal's formation energy can be about 0.1 eV too high for each Sn atom, as our fit to measured intermetallics also finds, with a wide scatter. That changes its energy above the hull only where elemental Sn is a competing phase."], "structure": {"cell": {"a": 5.244, "c": 4.643}, "sites": [["La", "2e", 0, 0.5, 0.5], ["Co", "1b", 0, 0, 0.5], ["Ga", "1a", 0, 0, 0], ["Sn", "1c", 0.5, 0.5, 0]], "relaxed_in": "r²SCAN", "before_relaxation": {"source": "a calculated one from the Alexandria database", "space_group": "P4/mmm", "cell": {"a": 5.26, "c": 4.68}, "sites": [["La", "2e", 0, 0.5, 0.5], ["Co", "1b", 0, 0, 0.5], ["Ga", "1a", 0, 0, 0], ["Sn", "1c", 0.5, 0.5, 0]]}}, "values": {"formation_energy_eV_per_atom": -0.528, "energy_above_hull_meV_per_atom": 162, "cohesive_energy_eV_per_atom": 4.27, "band_gap_eV": 0.0, "states_at_fermi_level_per_eV_per_atom": 0.48, "unenhanced_sommerfeld_coefficient_mJ_per_K2_per_mol_of_atoms": 1.12, "density_g_per_cm3": 6.83, "volume_Å3_per_atom": 25.54, "magnetic_order": "none", "formation_energy_with_spin_orbit_eV_per_atom": -0.53, "band_gap_with_spin_orbit_eV": 0.0, "states_at_fermi_level_with_spin_orbit_per_eV_per_atom": 0.48, "dimensions_of_bonding": 3, "is_polar": false, "nearest_neighbours_Å": {"Co–Ga": 2.32, "La–Co": 2.62, "La–Sn": 3.5}, "neighbours": {"La": "2 Co at 2.62 Å (180° apart), 4 Ga at 3.50 Å, 4 Sn at 3.50 Å and 4 La at 3.71 Å", "Co": "2 Ga at 2.32 Å (180° apart) and 4 La at 2.62 Å", "Ga": "2 Co at 2.32 Å (180° apart)", "Sn": "8 La at 3.50 Å"}, "shortest_distances_of_other_pairs_Å": {"Ga–Sn": 3.71}, "lowest_mixture_of_other_formulas": [{"formula": "La4Sn3", "space_group": "I-43d", "share_of_atoms": 0.467, "formation_energy_eV_per_atom": -0.931, "structure_is_by_analogy": true}, {"formula": "La2Ga3", "space_group": "Cmcm", "share_of_atoms": 0.333, "formation_energy_eV_per_atom": -0.768, "structure_is_from": "Alexandria"}, {"formula": "Co", "share_of_atoms": 0.2}], "energy_above_that_mixture_meV_per_atom": 162}, "notes_on_the_results": {"notes": ["The formation energy is relative to double hcp La, ferromagnetic fcc Co (lower in r²SCAN than its usual form), α-Ga and grey Sn.", "No lower state came from starting with parallel or opposed spins."]}, "run_times": {"relaxation_and_ground_state": ["The learned potential PET-OMat, first guess at the structure, which DFT may not use (5 atoms): 9 s on 4 vCPUs (Intel Xeon).", "r²SCAN single point, 11 runs: from 6 s (5 atoms, 256 k-points, light settings) to 29 s (10 atoms, 128 k-points, spin-polarised, light settings) on 4 vCPUs (AMD EPYC), summing to 2.2 min.", "r²SCAN relaxation, 2 runs (5 atoms): 10 s (288 k-points, 5 steps) and 17 s (686 k-points, 4 steps) on 4 vCPUs (AMD EPYC).", "r²SCAN single point with band energies (5 atoms, 360 k-points, bands at 165 k-points): 13 s on 4 vCPUs (AMD EPYC).", "r²SCAN single point with density of states (5 atoms, 128 k-points, 1,024-point k-mesh for the density of states): 12 s on 4 vCPUs (AMD EPYC).", "r²SCAN+SOC single point with density of states (5 atoms, 128 k-points, 1,024-point k-mesh for the density of states): 16 s on 16 vCPUs (AMD EPYC).", "Together these used 17 vCPU-minutes."]}}